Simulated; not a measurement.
{"formula": "ScOBr", "space_group": "Pmmn", "property": "refractive index and optical absorption", "method": {"name": "r²SCAN+rVV10 by independent particles, moved to HSE06's gap, without excitons, local fields, phonons or spin–orbit coupling", "program": "dft", "known_error": "In our tests on 54 crystals with direct gaps over 1.2 eV, it missed the refractive index measured below the gap by 3% on average, while Abbe numbers were about a quarter too high, and absorption near the edge was often only half the measured."}, "notes": ["Local fields would lower the index and the absorption most for light polarised perpendicular to its layers. In our tests on four layered semiconductors, that index less the one within the layers was 0.2 to 0.6 too high, so a large birefringence may be half the real one, and a small one many times too small or of the wrong sign.", "The remaining notes are on the crystal's structure and ground state.", "The gap in r²SCAN+rVV10 is typically 20 to 30% too narrow, by our tests."], "caution": "The crystal's structure or ground state is in some doubt; see the notes after the results.", "structure": {"origin_choice": 2, "cell": {"a": 3.547, "b": 3.936, "c": 8.656}, "sites": [["Sc", "2a", 0.25, 0.25, 0.1066], ["O", "2b", 0.25, 0.75, 0.0319], ["Br", "2b", 0.25, 0.75, 0.6654]], "relaxed_in": "r²SCAN+rVV10", "starting_structure": "a measured one from the Crystallography Open Database"}, "values": {"refractive_index_at_long_wavelengths": 1.94, "electronic_permittivity": 3.77, "refractive_index_at_589_nm": 1.98, "refractive_index_at_589_nm_by_polarisation": {"along a": 2.07, "along b": 1.89, "along c": 1.99}, "birefringence_at_long_wavelengths": 0.164, "birefringence_at_589_nm": 0.187, "abbe_number": 30, "onset_of_direct_absorption_at_1_per_μm_eV": 5.11, "onset_above_band_gap_eV": 0.3, "onset_of_direct_absorption_at_10_per_μm_eV": 5.3, "direct_absorption_at_589_nm_per_μm": 0, "efficiency_of_an_ideal_solar_cell_0.5_μm_thick_by_direct_absorption_percent": 0.0}, "ground_state": {"method": "r²SCAN+rVV10", "program": "dft", "energy_above_hull_meV_per_atom": 0, "magnetic_order": "none"}, "notes_on_the_results": {"notes": ["Every transition is moved up by 1.06 eV, which makes the least direct gap 4.90 eV, as in HSE06. The band gap in HSE06 is 4.81 eV, and without phonons nothing is absorbed between the two.", "The transition across r²SCAN+rVV10's least direct gap, at Γ, is weak: its Kane energy 2|p|²/m is 0.21 eV, as a mean over polarisations (0.00 along a, 0.63 along b and 0.00 along c). The first transition at that point whose mean Kane energy is 1 eV or more lies 0.58 eV higher.", "Some polarisation reaches 1 per μm at 4.95 eV, and at 5.24 eV all of them do, a spread of 0.28 eV. By axis, it is first reached at 5.24 eV along a, 4.95 eV along b and 5.14 eV along c.", "Up to 12 eV, the mean ε₂, smoothed, has peaks of 4.5 at 6.5 eV, 6.6 at 8.0 eV and 4.3 at 10.7 eV.", "The onsets share the error of HSE06's gap. In our tests on crystals other than halides to which it gave 4 to 6 eV, HSE06 missed 14 measured band gaps by 0.4 eV on average, nearly always too narrow, and 28 edges of absorption by as much, either way.", "The remaining notes are on the crystal's structure and ground state.", "Learned potentials relaxed some other structures of this formula and put them higher, and DFT didn't calculate them, so one may still be lower."]}, "run_times": {"this_property": ["HSE06 single point with band energies (6 atoms, 64 k-points, bands at 1 k-point): 11 s on 16 vCPUs (AMD EPYC).", "r²SCAN+rVV10 single point with independent-particle optics, 2 runs (6 atoms, 144 k-points): 12 s (1 k-point for the optics, 23 empty bands) and 85 s (34 empty bands) on 4 vCPUs.", "Together these used 9.4 vCPU-minutes."]}}